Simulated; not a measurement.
{"material": "amorphous W₇₀B₁₇Si₁₃", "nominal_atomic_percent": {"B": 17.0, "Si": 13.0, "W": 70.0}, "how_its_cells_were_made": "The learned potential PET-MAD-S 1.6 cooled 6 melts of about 100 atoms (starting temperature 4500 K) at 120 K/ps, with its pressure corrected to DFT's, to 45% of their starting temperature, and then to 300 K in a few ps. VASP, in r²SCAN at one k-point, without spin, then relaxed each glass's atoms and volume at 0 K. So fast a quench leaves more disorder than a real glass has, and the composition may really crystallise or unmix.", "cell": "Number 6 of 6. One cell's values scatter about the glass's.", "atoms_in_the_cell": {"B": 18, "Si": 13, "W": 72}, "structure": {"method": "A learned potential's quench, relaxed in r²SCAN by VASP.", "cubic_cell_side_angstrom": 11.31, "positions_angstrom": {"B": [[9.19, 3.31, 9.95], [0.35, 1.25, 2.1], [0.95, 6.41, 10.77], [5.43, 8.02, 0.41], [5.27, 4.29, 5.79], [7.14, 5.66, 1.99], [7.56, 11.03, 1.35], [9.54, 2.91, 5.98], [10.39, 8.46, 9.12], [2.19, 9.44, 8.64], [10.16, 11.25, 4.64], [9.86, 11.28, 10.05], [4.3, 0.11, 10.78], [2.16, 7.76, 3.0], [3.2, 1.87, 3.73], [4.39, 10.38, 6.15], [7.54, 1.56, 2.55], [2.75, 3.46, 6.9]], "Si": [[1.42, 1.09, 7.73], [8.01, 9.08, 1.95], [4.59, 9.71, 1.63], [8.99, 5.74, 7.03], [8.1, 10.53, 6.12], [6.79, 3.54, 9.92], [6.45, 7.44, 7.23], [7.71, 8.28, 9.3], [10.62, 7.18, 5.41], [10.73, 9.88, 6.07], [4.24, 4.8, 9.7], [1.08, 5.15, 4.19], [10.05, 6.85, 0.03]], "W": [[3.35, 1.37, 5.97], [11.03, 6.37, 8.88], [1.92, 9.61, 1.67], [6.02, 0.69, 6.33], [3.33, 5.84, 2.9], [10.02, 4.8, 4.93], [3.35, 7.51, 0.85], [6.4, 9.92, 10.88], [3.93, 3.22, 1.95], [1.94, 3.48, 8.96], [2.29, 7.09, 5.26], [3.79, 9.23, 10.18], [0.01, 11.26, 0.35], [0.65, 9.05, 4.03], [0.81, 8.13, 7.37], [5.58, 0.74, 1.31], [3.84, 8.38, 7.23], [8.47, 5.51, 9.41], [1.49, 3.03, 2.91], [5.24, 5.54, 0.7], [8.29, 1.03, 11.08], [8.34, 11.11, 8.54], [9.1, 8.31, 7.27], [5.07, 6.51, 5.25], [10.8, 4.66, 2.23], [4.25, 11.16, 3.89], [10.57, 8.89, 1.76], [9.24, 9.49, 10.91], [9.04, 9.03, 4.28], [1.34, 0.36, 4.02], [3.95, 2.37, 10.59], [1.16, 5.32, 6.81], [5.55, 2.22, 4.01], [2.12, 10.12, 6.19], [2.06, 0.1, 10.16], [0.84, 8.67, 10.52], [10.5, 2.11, 3.87], [8.21, 3.78, 3.13], [3.86, 0.02, 8.28], [10.35, 1.0, 6.69], [11.06, 4.45, 10.68], [6.04, 7.56, 2.72], [11.22, 10.44, 8.54], [5.78, 4.81, 3.48], [3.74, 5.48, 7.32], [0.81, 2.84, 5.85], [2.82, 0.75, 1.58], [0.77, 6.78, 1.62], [5.38, 7.12, 9.56], [6.51, 3.12, 1.15], [8.18, 1.43, 4.86], [9.58, 11.26, 2.43], [7.53, 7.22, 0.26], [6.02, 9.79, 8.06], [10.48, 3.82, 7.9], [7.42, 3.83, 5.68], [8.48, 4.68, 0.5], [6.15, 9.11, 5.35], [6.9, 10.84, 3.48], [2.43, 4.91, 0.28], [2.5, 6.83, 9.22], [8.12, 2.43, 7.97], [6.38, 5.03, 7.72], [9.93, 2.48, 1.05], [6.06, 1.04, 9.5], [7.85, 6.67, 5.03], [3.35, 3.96, 4.82], [9.08, 6.66, 2.66], [10.82, 1.79, 9.53], [3.87, 8.67, 4.05], [1.29, 2.51, 0.31], [4.82, 2.9, 7.83]]}}, "density": {"method": "The volume that VASP's r²SCAN gave after the learned potential's quench.", "known_error": "Against 31 measured amorphous metals it was 3% high on average, and its root-mean-square error in a change was 9%.", "g_per_cm3": 15.8}, "resistivity": {"method": "Calculated by the Kubo–Greenwood formula, in r²SCAN without spin, by our plane-wave PAW DFT code, at 500 eV on a shifted 3×3×3 mesh. The formula's delta function is broadened to a half-width of 0.1 eV at 1/e of its height. The conductivity is averaged over the axes. The structure is VASP's relaxed one, with no thermal motion, so the temperature enters only by the Fermi function. Spin–orbit coupling, localisation beyond the cell, and a real sample's impurities, voids and surfaces are left out.", "known_error": "It narrowly missed our bar on 93 measured amorphous metals with under 40% of Mn, Fe and Co. It was about 10% low on average, and the root-mean-square error of the logarithm was 26% (32% among films), against 53% for one constant. By a split made afterwards, the 71 that are based on transition metals give 21% against 28%, with 83% of clearly different pairs in the right order, where our bar is 85%. All ten that measure over 300 µΩ cm came out at 0.4 to 0.7 of that. Only one of the 93 held nitrogen, and none was a boride or phosphide of an early transition metal.", "cautions": ["Some of these results are doubtful; see the notes after them."], "at_300_k_microohm_cm": 185.0, "at_other_broadenings_microohm_cm": {"0.05 eV": 195.0, "0.2 eV": 164.0, "0.4 eV": 150.0}, "notes_on_the_results": {"cautions": ["In this cell, the program found no broadening at which the conductivity is level at 300 K.", "Among the checked alloys that were calculated at 100 to 200 µΩ cm, one constant did as well as this method (22%), so a small difference from another such alloy may not be real."]}}, "density_of_states": {"method": "Our sums over the same levels, in r²SCAN without spin, by our plane-wave PAW DFT code, each broadened by exp(−x²/s²) with s = 0.15 eV, and counting both spins.", "known_error": "It wasn't checked against measurements. A measured Sommerfeld coefficient is larger than the bare one, by the electrons' coupling to vibrations and spins.", "at_the_fermi_level_per_ev_and_atom": 0.47}, "run_times": ["r²SCAN ground state and Kubo–Greenwood sums in our DFT code (103 atoms): 164 s on 16 vCPUs (AMD EPYC)."]}